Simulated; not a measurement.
{"formula": "Mo2TeS3", "space_group": "P3m1", "property": "refractive index and optical absorption", "method": {"name": "r²SCAN+rVV10 by independent particles, moved to HSE06's gap, without excitons, local fields, phonons or spin–orbit coupling", "program": "dft", "known_error": "In our tests on 54 crystals with direct gaps over 1.2 eV, it missed the refractive index measured below the gap by 3% on average, while Abbe numbers were about a quarter too high, and absorption near the edge was often only half the measured."}, "notes": ["Local fields would lower the index and the absorption most for light polarised perpendicular to its layers. In our tests on four layered semiconductors, that index less the one within the layers was 0.2 to 0.6 too high, so a large birefringence may be half the real one, and a small one many times too small or of the wrong sign. If p, d or f levels of Te form a band edge, spin–orbit coupling mixes them, which can brighten a weak or forbidden transition, though not one that parity forbids."], "caution": "Some of these results are doubtful; see the notes after them.", "structure": {"cell": {"a": 3.259, "c": 12.854}, "sites": [["Mo", "1a", 0, 0, 0], ["Mo", "1b", "1/3", "2/3", 0.4737], ["Te", "1a", 0, 0, 0.624], ["S", "1a", 0, 0, 0.3572], ["S", "1b", "1/3", "2/3", 0.1192], ["S", "1b", "1/3", "2/3", 0.8811]], "relaxed_in": "r²SCAN+rVV10", "starting_structure": "a calculated one from the Materials Project"}, "values": {"refractive_index_at_long_wavelengths": 3.71, "electronic_permittivity": 13.8, "refractive_index_at_589_nm": 5.19, "refractive_index_at_589_nm_by_polarisation": {"across c": 5.83, "along c": 3.6}, "birefringence_at_long_wavelengths": 0.873, "birefringence_at_589_nm": 2.234, "abbe_number": null, "onset_of_direct_absorption_at_1_per_μm_eV": 1.71, "onset_above_band_gap_eV": 1.14, "onset_of_direct_absorption_at_10_per_μm_eV": 1.83, "direct_absorption_at_589_nm_per_μm": 17, "efficiency_of_an_ideal_solar_cell_0.5_μm_thick_by_direct_absorption_percent": 6.4}, "ground_state": {"method": "r²SCAN+rVV10", "program": "dft", "energy_above_hull_meV_per_atom": 55, "magnetic_order": "none"}, "notes_on_the_results": {"notes": ["Every transition is moved up by 0.25 eV, which makes the least direct gap 1.14 eV, as in HSE06. The band gap in HSE06 is 0.57 eV, and without phonons nothing is absorbed between the two.", "The transition across r²SCAN+rVV10's least direct gap, at K, is weak: its Kane energy 2|p|²/m is 0.03 eV, as a mean over polarisations (0.04 across c and 0.00 along c). The first transition at that point whose mean Kane energy is 1 eV or more lies 0.65 eV higher.", "Direct absorption that is under 1 per μm, but can still matter in a thick piece, begins at the least direct gap of 1.14 eV.", "The polarisations' onsets lie close together: their spread, from where one reaches 1 per μm to where all do, is 0.01 eV.", "Up to 8 eV, the mean ε₂, smoothed, has peaks of 14 at 2.2 eV, 21 at 3.0 eV, 15 at 3.9 eV and 14 at 5.3 eV.", "Light of 589 nm lies above the direct gap, so the index there is the real part of a complex one, which we haven't tested and which can change fast with the wavelength. The mean index doesn't rise from 656 nm to 486, where it is 4.73 and 4.47, so it has no Abbe number.", "Sunlight (AM1.5G) offers 63.6 mA/cm² above the band gap of 0.57 eV, of which a film 500 nm thick on a mirror, with no reflection at its front, absorbs 24.5 by direct transitions. With only the radiative loss of a perfect absorber with that gap, a film's efficiency would be 6.4%. With so indirect a gap a real film also absorbs with a phonon's help, as silicon does, and could be far more efficient.", "Spin–orbit coupling, which is left out, narrows the least direct gap by 0.14 eV, and may move the onsets by as much.", "The onsets share the error of HSE06's gap. In our tests on 27 semiconductors to which it gave under 1 eV, HSE06 missed the measured gap by 0.2 eV on average.", "The remaining notes are on the crystal's structure and ground state.", "Learned potentials relaxed some other structures of this formula and put them higher, and DFT didn't calculate them, so one may still be lower.", "In r²SCAN+rVV10, a gap as narrow as this crystal's is often half the real one, or less."]}, "run_times": {"this_property": ["HSE06 single point with band energies (6 atoms, 192 k-points, bands at 4 k-points): 27 s on 16 vCPUs (AMD EPYC).", "HSE06 single point (6 atoms, 192 k-points): 32 s on 16 vCPUs (AMD EPYC).", "r²SCAN+rVV10 single point with independent-particle optics, 2 runs (6 atoms, 288 k-points): 27 s (1 k-point for the optics, 20 empty bands) and 3.2 min (34 empty bands) on 4 vCPUs (AMD EPYC).", "Together these used 30 vCPU-minutes."]}}